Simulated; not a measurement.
{"formula": "Co(AsF6)2", "space_group": "P-1", "property": "refractive index and optical absorption", "method": {"name": "r²SCAN+U+rVV10 by independent particles, moved to HSE06's gap, without excitons, local fields, phonons or spin–orbit coupling", "program": "dft", "known_error": "We have no test on magnets, and in our tests on 54 other crystals with direct gaps over 1.2 eV, it missed the refractive index measured below the gap by 3% on average."}, "notes": ["In a magnet one shift for all transitions is crude, and those within an ion's own shell, which colour many such crystals, are missing. Local fields would lower the index and the absorption most for light polarised perpendicular to its layers. In our tests on four layered semiconductors, that index less the one within the layers was 0.2 to 0.6 too high, so a large birefringence may be half the real one, and a small one many times too small or of the wrong sign.", "The onsets share the error of HSE06's gap. In our tests on 44 magnetic insulators of 3d metals, HSE06 missed the measured gap, mostly an edge of absorption, by 0.7 eV on average, and was usually too wide.", "The remaining notes are on the crystal's structure and ground state.", "In our tests on five chlorides and bromides, the gap in r²SCAN with a U was up to 1.5 eV too narrow. We have tested no fluoride, whose gap may be several eV too narrow.", "r²SCAN+U+rVV10 can choose the wrong magnetic order, or give one to a crystal that really has none."], "structure": {"cell": {"a": 4.825, "b": 5.192, "c": 8.333, "alpha": 74.59, "beta": 89.95, "gamma": 62.34}, "sites": [["Co", "1a", 0, 0, 0], ["As", "2i", 0.2591, 0.5064, 0.7382], ["F", "2i", 0.0196, 0.2719, 0.4316], ["F", "2i", 0.0031, 0.7215, 0.866], ["F", "2i", 0.0756, 0.2699, 0.7962], ["F", "2i", 0.4358, 0.7282, 0.7141], ["F", "2i", 0.4789, 0.7344, 0.0645], ["F", "2i", 0.4843, 0.7369, 0.3586]], "relaxed_in": "r²SCAN+U+rVV10 (U = 2.3 eV on Co)", "starting_structure": "a guess, made by putting other elements into another crystal's structure, and relaxing or resizing it with learned potentials"}, "values": {"refractive_index_at_long_wavelengths": 1.49, "electronic_permittivity": 2.22, "refractive_index_at_589_nm": 1.5, "birefringence_at_long_wavelengths": 0.003, "birefringence_at_589_nm": 0.003, "abbe_number": 76, "onset_of_direct_absorption_at_1_per_μm_eV": 6.03, "onset_above_band_gap_eV": 0.79, "onset_of_direct_absorption_at_10_per_μm_eV": 7.51, "direct_absorption_at_589_nm_per_μm": 0, "efficiency_of_an_ideal_solar_cell_0.5_μm_thick_by_direct_absorption_percent": 0.0}, "ground_state": {"method": "r²SCAN+U+rVV10", "program": "dft", "energy_above_hull_meV_per_atom": 0, "magnetic_order": "antiferromagnetic"}, "notes_on_the_results": {"notes": ["Every transition is moved up by 1.13 eV, which makes the least direct gap 5.24 eV, as in HSE06. That is also its band gap.", "The transition across r²SCAN+U+rVV10's least direct gap is forbidden or nearly so: its Kane energy 2|p|²/m is under 0.01 eV. The first transition at that point whose mean Kane energy is 1 eV or more lies 2.23 eV higher.", "Direct absorption that is under 1 per μm, but can still matter in a thick piece, begins at the least direct gap of 5.24 eV.", "Some polarisation reaches 1 per μm at 5.99 eV, and at 6.55 eV all of them do, a spread of 0.56 eV. The first polarisation lies at 5° from a and the last at 25° from a, 30° apart. In between, the strongest absorption falls back to 1.1 per μm, at 6.18 eV.", "Up to 12 eV, the mean ε₂, smoothed, has peaks of 1.2 at 8.2 eV and 0.46 at 11.6 eV."]}, "run_times": {"this_property": ["HSE06 single point with band energies (30 atoms, 16 k-points, bands at 7 k-points, spin-polarised): 99 s on 16 vCPUs (AMD EPYC).", "r²SCAN+U+rVV10 single point with independent-particle optics, 2 runs (30 atoms, 128 k-points, spin-polarised): 2.6 min (1 k-point for the optics, 59 empty bands) and 43 min (91 empty bands) on 16 vCPUs (AMD EPYC).", "Together these used 13 vCPU-hours."]}}